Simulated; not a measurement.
{"formula": "TlAgMgCl4", "space_group": "P2_1/m", "property": "Bader charges", "method": {"name": "r²SCAN+rVV10, with Bader's analysis of the density", "program": "our DFT code", "known_error": "In our tests on over 100 crystals, our DFT code's and VASP's mean charges of an element differed by 0.01 e in the median, and by about 0.3 e at most, in perchlorates, where our DFT code's match a calculation with all the electrons."}, "notes": ["Sites are numbered by element in the order of the structure's list, and are given only where an element's atoms differ by 0.05 e or more.", "A Bader charge is not an oxidation state: in a salt it's usually smaller, and in an alloy it also counts how the atoms share the space.", "Our own script averages the atoms' charges, and gives any maximum of the density on a bond between two like atoms of a non-metal or metalloid to those atoms.", "The values leave out spin–orbit coupling.", "The remaining notes are on the crystal's structure and ground state.", "r²SCAN+rVV10 puts Cu's and Ag's filled d levels too high, so such a compound's gap is typically 1 to 2 eV too narrow, and can close.", "With spin–orbit coupling a gap in r²SCAN+rVV10 is usually too narrow, so it needn't be nearer the real one than the gap without."], "structure": {"cell": {"a": 6.358, "b": 6.894, "c": 8.565, "beta": 105.79}, "sites": [["Tl", "2e", 0.2344, 0.25, 0.0504], ["Ag", "2e", 0.1944, 0.25, 0.5387], ["Mg", "2e", 0.7686, 0.25, 0.6739], ["Cl", "2e", 0.5224, 0.25, 0.4188], ["Cl", "2e", 0.624, 0.25, 0.8937], ["Cl", "4f", 0.0293, -0.001, 0.7165]], "relaxed_in": "r²SCAN+rVV10", "starting_structure": "a calculated one from the Alexandria database"}, "values": {"mean_charges_e": {"Tl": 0.78, "Ag": 0.59, "Mg": 1.72, "Cl": -0.77}, "charges_of_unlike_sites_e": {"Cl1": -0.77, "Cl2": -0.82, "Cl3": -0.75}, "mean_basin_volumes_Å3": {"Tl": 31.0, "Ag": 20.6, "Mg": 5.8, "Cl": 30.8}}, "ground_state": {"method": "r²SCAN+rVV10", "program": "our DFT code", "energy_above_hull_meV_per_atom": 88, "magnetic_order": "none"}, "run_times": {"this_property": ["Our DFT code, r²SCAN+rVV10 single point with Bader charges (14 atoms, 120 k-points): 18 s on 16 vCPUs (Intel Xeon)."]}}